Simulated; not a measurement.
{"formula": "Cs3Er2I9", "space_group": "P6_3/mmc", "property": "electric field gradients and quadrupole couplings", "method": {"name": "r²SCAN+rVV10", "program": "our DFT code", "known_error": "In our tests on 74 crystals, 83 quadrupole couplings of various elements lay typically 10% from the measured ones, and within 25% four times in five, though small ones can be far off."}, "notes": ["The gradients are for atoms at rest. Vzz is the tensor's principal value of largest size. A coupling is the size of eQVzz/h, for the isotope's tabulated quadrupole moment Q (Stone, IAEA, INDC(NDS)-0833, 2021). A site's number counts its element's sites in the structure's order.", "Spin–orbit coupling is left out, which can move the gradients at and beside I. In our tests it moved some heavy elements' by next to nothing, and Bi's in Bi₂Se₃ by over half.", "Any hyperfine field from the 4f moments of Er is left out.", "The remaining notes are on the crystal's structure and ground state.", "Er is calculated as trivalent, with its 4f electrons held in the core, so their moment and levels are left out. Its PAW file is pslibrary's, regenerated with an added f projector that was set by agreement with VASP.", "The gap in r²SCAN+rVV10 is usually too narrow, but the 4f levels that are left out, above all Pr's and Tb's, can really lie inside a wide gap, and make the real one narrower still.", "With spin–orbit coupling a gap in r²SCAN+rVV10 is usually too narrow, so it needn't be nearer the real one than the gap without.", "The ground state's values with spin–orbit coupling are our DFT code's without it, plus the changes that VASP finds in r²SCAN, since our DFT code can't add it with our PAW files that hold 4f electrons in the core."], "caution": "The crystal's structure or ground state is in some doubt; see the notes after the results.", "values": {"sites": {"Cs1": {"Vzz_1e21_V_per_m2": -1.38, "asymmetry": 0.0, "isotope": "133Cs", "quadrupole_coupling_size_MHz": 0.114, "highest_NQR_line_MHz": 0.025}, "Cs2": {"Vzz_1e21_V_per_m2": 2.09, "asymmetry": 0.0, "isotope": "133Cs", "quadrupole_coupling_size_MHz": 0.173, "highest_NQR_line_MHz": 0.037}, "Er": {"Vzz_1e21_V_per_m2": null}, "I1": {"Vzz_1e21_V_per_m2": -14.3, "asymmetry": 0.68, "Vzz_axis": "at right angles to c", "isotope": "127I", "quadrupole_coupling_size_MHz": 238, "highest_NQR_line_MHz": 66.3}, "I2": {"Vzz_1e21_V_per_m2": 7.35, "asymmetry": 0.03, "Vzz_axis": "towards a neighbouring Er", "isotope": "127I", "quadrupole_coupling_size_MHz": 122, "highest_NQR_line_MHz": 36.7}}}, "structure": {"cell": {"a": 8.324, "c": 20.943}, "sites": [["Cs", "2b", 0, 0, 0.25], ["Cs", "4f", "1/3", "2/3", 0.0716], ["Er", "4f", "1/3", "2/3", 0.6553], ["I", "6h", 0.5015, 0.003, 0.25], ["I", "12k", 0.1623, 0.3246, 0.5837]], "relaxed_in": "r²SCAN+rVV10", "starting_structure": "a measured one from the Crystallography Open Database"}, "ground_state": {"method": "r²SCAN+rVV10", "program": "our DFT code", "energy_above_hull_meV_per_atom": 0, "magnetic_order_without_4f_moments": "none"}, "notes_on_the_results": {"notes": ["In 10²¹ V/m², Vzz comes out as +2.11 (asymmetry 0.00) at Er. That isn't given as a value, since the 4f electrons are frozen as a round shell, which leaves out their own gradient.", "By Löwdin's projections, I1's p orbital along the axis of Vzz holds 1.83 electrons, and the two across it 1.75 each on average; I2's p orbital along the axis of Vzz holds 1.73 electrons, and the two across it 1.80 each on average. These counts move charge from anions to cations, so they compare only between sites with like neighbours, and to about 0.03 electron. In our tests an imbalance of under 0.2 electron followed the gradient poorly.", "The remaining notes are on the crystal's structure and ground state.", "The ground state's band edges weren't searched for again with spin–orbit coupling, so its gap with that may be too wide."]}, "run_times": {"this_property": ["Our DFT code, r²SCAN+rVV10 single point with electric field gradients (28 atoms, 50 k-points): 43 s on 16 vCPUs (AMD EPYC).", "Our DFT code, r²SCAN+rVV10 single point (28 atoms, 50 k-points): 52 s on 16 vCPUs (AMD EPYC).", "Together these used 25 vCPU-minutes."]}}